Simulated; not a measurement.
{"formula": "IrSn2", "space_group": "Fm-3m", "property": "shifts of the vibrations at Γ with pressure", "method": {"name": "harmonic modes at Γ, from force constants by perturbation theory in r²SCAN, in cells with 2% less and more volume, with the shape and atoms relaxed", "program": "The DFT code, with our own scripts for the modes and their slopes", "known_error": "In our only test on a metal, Sb, the slope was nearly twice the measured one, while in 14 insulators without moments, half of 62 measured slopes, all under 10 cm⁻¹ per GPa, were met within 0.4."}, "notes": ["A Grüneisen parameter is −d ln ν/d ln V, and a slope is that times the frequency over the bulk modulus, both at zero pressure and 0 K.", "In our tests, two codes' Grüneisen parameters differed by up to 0.15 for lines above 170 cm⁻¹, and mostly by up to 0.4 for those from 90 to 150, and none under 90 was compared. For a line near 90 cm⁻¹ that pressure softens fast, they were −5.9 and −4.4.", "The k-points can move a metal's low modes far: in our tests a denser mesh raised one by half in one metal, and made a large imaginary one real in another.", "The values leave out spin–orbit coupling."], "caution": "Some of these results are doubtful; see the notes after them.", "structure": {"cell": {"a": 6.367}, "sites": [["Ir", "4a", 0, 0, 0], ["Sn", "8c", 0.25, 0.25, 0.25]], "relaxed_in": "r²SCAN", "starting_structure": "a measured one from the Crystallography Open Database"}, "values": {"highest_mode_slope_cm-1_per_GPa": 3.0, "highest_mode_gruneisen_parameter": 2.6, "least_gruneisen_parameter_of_modes_from_50_cm-1": 2.6, "modes": [{"frequency_cm-1": 144, "symmetry": "T1u", "allowed_in": "infrared", "gruneisen_parameter": 2.7, "slope_cm-1_per_GPa": 3.0, "kinetic_energy_and_motion": "Ir 55%, Sn 45%"}, {"frequency_cm-1": 148, "symmetry": "T2g", "allowed_in": "Raman", "gruneisen_parameter": 2.6, "slope_cm-1_per_GPa": 3.0, "kinetic_energy_and_motion": "Sn 100%"}], "bulk_modulus_GPa": 129}, "ground_state": {"method": "r²SCAN", "program": "dft", "energy_above_hull_meV_per_atom": 0, "magnetic_order": "none"}, "notes_on_the_results": {"notes": ["If it's really a metal, free electrons largely hide the infrared lines.", "A separate calculation of its harmonic spectrum, by frozen waves, found no imaginary mode at its own wavevectors.", "The remaining notes are on the crystal's structure and ground state.", "Learned potentials relaxed some other structures of this formula and put them higher, and DFT didn't calculate them, so one may still be lower."]}, "run_times": {"this_property": ["r²SCAN relaxation in a fixed cell, 3 runs (3 atoms, 15×15×15 k-mesh, 1 step): 12 to 15 s each on 4 vCPUs (Intel Xeon), summing to 42 s.", "r²SCAN DFPT Γ-point phonons with their ground state, 3 runs (3 atoms, 15×15×15 k-mesh): 71 s to 1.8 min each on 16 vCPUs, summing to 4.6 min.", "Together these used 76 vCPU-minutes."]}}